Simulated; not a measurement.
{"material": "amorphous SiO₂/largely crystalline HfO₂ with an oxide layer of 75% Li and 25% Ca", "family": "dipole layers between amorphous silica and largely crystalline hafnia", "design": {"dopant": "Li", "codopant": "Ca", "share": 25}, "added_cations_1e14_per_cm2": {"Ca": 1.81, "Li": 5.44}, "method": "Learned potentials made this structure. NEP89 quenched the two films, and PET-MAD relaxed them, and then, with every mass set to 25 u, melted the middle of the stack at 5000 K, held it at 3200 K for 4.5 ps, cooled it to 1400 K in 9 ps and then to 100 K, and relaxed it. r²SCAN at 500 eV (PAW, Γ point, dipole correction) then relaxed it for up to 12 steps, towards 0.12 eV/Å. Atoms tagged 0 stayed where the potentials put them, and those tagged 2 moved as one body. The undoped stacks' and crystalline oxides' values were calculated beforehand in the DFT code, with the same PAW files. A threshold shift is the vacuum step of a blank, which is the same stack with a layer of HfO₂, less this stack's.", "check_against_measurements": "This method missed its check: for six elements, differences between mean shifts were 0.32 V off, where 0.25 was allowed and predicting no change gives 0.44. That supports a large change's direction, and not its size. The other quantities are unchecked. No measured shift was compared for Ca. No measured shift was compared for Li.", "limits": "There is no silicon channel, gate metal or fixed charge, and the layer was put at the interface by hand. The potentials have no explicit long-range electrostatics. PET-MAD's energies favour large dipoles more than r²SCAN's do, so it probably exaggerates differences between layers. The slab's free faces can set its gap. The melt's height is fixed by an assumed volume for each oxide, which the added thickness mostly repeats.", "note": "This is one small glass. Its step scatters from glass to glass by 0.6 to 1.2 V, depending on the layer, so only the mean of many is a prediction. A state's shares are as the DFT code divides it among the atoms, and another division would give other shares.", "zero_of_the_shifts": "The blank only adds HfO₂ to HfO₂, which should shift nothing, yet its vacuum step lies 0.26 ± 0.05 V from that of the stack with no layer, for an unknown cause. So the zero of these shifts is unsure by about that much, and those from the blank were mostly more negative than the measured ones.", "threshold_shift_of_all_cells_V": {"mean": -0.872, "standard_error": 0.086, "cells": 127, "mean_from_the_stack_with_no_layer": -0.613}, "r2SCAN": {"vacuum_step_hafnia_less_silica_eV": -2.153, "slab_gap_eV": 2.826, "highest_filled_state_shares": {"O": 0.95, "Si": 0.05, "Hf": 0.0, "Li": 0.0, "Ca": 0.0}, "lowest_empty_state_shares": {"O": 0.42, "Si": 0.01, "Hf": 0.54, "Li": 0.02, "Ca": 0.02}, "threshold_shift_V": 1.379, "largest_force_left_eV_per_angstrom": 0.099, "dopants": {"Ca": {"effective_coordination_number": 5.46, "oxygen_bond_angstrom": 2.316, "share_of_its_oxygens_on_Si": 0.36, "share_of_its_oxygens_on_Hf": 0.82}, "Li": {"effective_coordination_number": 2.87, "oxygen_bond_angstrom": 1.935, "share_of_its_oxygens_on_Si": 0.64, "share_of_its_oxygens_on_Hf": 0.57}}, "Si_O_Si_bridges": 41, "oxygens_on_one_Si": 15, "O_O_bonds": 0}, "structure_from_the_learned_potentials": {"cell_angstrom": [10.5, 10.5, 28.0], "elements": "O O O O O O Si O O O O Si O Si O O O O O O Si Si O O O Si O O Si Si O O Si O O O Si Si O O O Si O Si O Si O O O O O Si Si Si O O Si Si O Si O Si O Si O O O Si O O O Si O O O Hf O O O Hf Hf Hf O O O Hf Hf O O O O O O O O O O O Hf O O Hf O Hf O Hf O O Hf Hf O O Hf O O Hf Hf Hf O O O O O Hf Hf Hf O O O O O O Hf O O O Hf Hf O O Hf Hf O O Li O O Li Ca Li Li O O Li Li O Ca", "tags": "1000110101101101010001000110101111010011010010111001100011011011001000101211222212112122121222211111122121122121211221122221211112122112111222121111111111111", "positions_angstrom": [[0.744, 0.314, 10.401], [0.661, 9.747, 8.306], [6.392, 0.08, 6.041], [7.056, 6.276, 7.931], [1.719, 8.349, 13.466], [6.63, 4.295, 9.705], [3.548, 4.322, 8.553], [4.273, 8.555, 12.857], [1.014, 5.761, 5.683], [2.068, 7.953, 9.155], [8.824, 0.802, 16.527], [2.032, 4.522, 5.982], [5.958, 0.8, 14.541], [7.006, 9.248, 10.008], [0.21, 8.219, 6.188], [7.133, 0.189, 10.727], [8.786, 9.761, 7.031], [3.843, 5.388, 9.732], [6.623, 9.384, 8.455], [3.448, 2.837, 9.2], [7.683, 5.137, 8.862], [5.532, 7.63, 12.326], [4.848, 4.446, 7.584], [6.923, 8.059, 6.106], [3.56, 4.6, 5.33], [1.007, 6.769, 9.4], [5.998, 3.414, 15.318], [0.083, 6.417, 8.094], [1.774, 9.725, 9.578], [8.781, 2.547, 8.055], [8.446, 8.544, 9.989], [1.363, 1.19, 12.928], [9.571, 10.046, 15.949], [5.054, 6.078, 11.994], [0.452, 0.403, 5.928], [8.63, 2.025, 9.568], [10.4, 6.648, 6.484], [6.131, 1.59, 6.608], [1.207, 5.265, 10.102], [0.131, 7.426, 10.627], [1.228, 3.154, 5.533], [0.48, 1.329, 11.587], [7.602, 1.926, 7.168], [0.953, 1.858, 6.494], [2.811, 4.348, 11.914], [5.069, 4.354, 5.977], [8.515, 5.875, 10.135], [6.055, 8.297, 10.941], [7.11, 2.517, 11.756], [2.431, 1.623, 7.104], [10.278, 2.245, 7.548], [2.756, 8.386, 12.23], [8.088, 1.501, 10.987], [3.51, 1.493, 8.296], [5.62, 2.829, 5.657], [5.017, 1.381, 7.762], [9.044, 7.279, 10.739], [5.146, 2.014, 15.232], [8.871, 6.285, 5.998], [3.629, 5.623, 11.311], [8.436, 9.188, 15.135], [7.275, 6.494, 6.339], [8.908, 7.392, 12.348], [1.198, 4.344, 11.467], [2.263, 4.556, 7.594], [8.531, 4.134, 7.923], [0.684, 2.881, 11.077], [10.399, 9.663, 6.86], [6.222, 5.468, 5.584], [3.064, 0.186, 9.105], [2.522, 9.418, 11.098], [7.186, 9.444, 6.92], [0.635, 1.274, 19.097], [3.94, 10.167, 22.658], [0.269, 6.596, 18.971], [1.472, 8.514, 15.423], [9.176, 2.52, 20.656], [7.436, 7.727, 22.612], [7.442, 10.169, 22.66], [5.687, 3.768, 22.24], [5.596, 2.599, 18.581], [7.438, 1.109, 21.135], [2.184, 1.573, 16.9], [7.111, 1.276, 18.94], [3.937, 2.474, 22.607], [3.464, 10.492, 17.428], [3.942, 6.354, 21.134], [9.189, 10.49, 20.846], [0.293, 4.967, 12.699], [3.936, 4.917, 22.666], [10.428, 6.895, 14.721], [2.182, 2.514, 20.655], [0.442, 4.914, 22.67], [9.184, 7.768, 20.654], [5.691, 10.491, 20.843], [9.142, 4.115, 16.411], [10.216, 8.932, 17.009], [3.693, 2.15, 14.583], [2.002, 2.694, 18.575], [7.636, 6.447, 19.103], [0.407, 10.37, 15.105], [5.691, 9.019, 22.232], [5.685, 2.517, 20.652], [1.79, 1.581, 14.819], [7.437, 4.918, 22.67], [9.233, 4.992, 18.298], [7.267, 3.912, 18.063], [0.432, 2.472, 22.61], [9.186, 3.768, 22.244], [5.847, 7.557, 18.404], [5.69, 5.238, 20.85], [3.905, 1.214, 19.044], [7.439, 6.357, 21.14], [2.981, 9.904, 15.458], [4.945, 9.097, 17.502], [2.192, 9.016, 22.233], [0.443, 6.351, 21.137], [9.093, 7.959, 18.453], [5.906, 6.194, 16.881], [2.198, 7.763, 20.648], [7.431, 2.475, 22.613], [3.946, 7.724, 22.606], [9.19, 5.242, 20.858], [2.148, 7.375, 18.474], [3.938, 1.105, 21.132], [10.217, 4.867, 14.702], [6.514, 7.616, 13.583], [7.428, 8.882, 18.215], [0.388, 3.906, 18.437], [0.447, 7.722, 22.604], [3.978, 6.655, 18.925], [2.19, 5.236, 20.848], [9.19, 9.02, 22.238], [8.891, 6.521, 17.032], [9.356, 1.181, 11.963], [0.44, 10.163, 22.663], [7.138, 4.784, 16.152], [8.391, 7.419, 14.204], [3.867, 3.717, 18.286], [2.187, 10.488, 20.844], [0.438, 1.104, 21.137], [2.188, 3.767, 22.24], [2.133, 9.255, 18.148], [5.691, 7.766, 20.648], [4.184, 5.332, 17.448], [2.658, 6.861, 11.685], [8.17, 5.386, 14.437], [5.805, 2.806, 10.206], [6.766, 10.404, 16.714], [4.49, 10.033, 14.134], [7.243, 4.397, 11.421], [5.101, 1.502, 16.822], [2.187, 7.008, 16.535], [7.138, 1.606, 13.385], [0.499, 6.966, 12.631], [0.907, 3.333, 14.972], [9.19, 1.944, 18.328]]}, "structure_after_r2SCAN": {"cell_angstrom": [10.5, 10.5, 28.0], "elements": "O O O O O O Si O O O O Si O Si O O O O O O Si Si O O O Si O O Si Si O O Si O O O Si Si O O O Si O Si O Si O O O O O Si Si Si O O Si Si O Si O Si O Si O O O Si O O O Si O O O Hf O O O Hf Hf Hf O O O Hf Hf O O O O O O O O O O O Hf O O Hf O Hf O Hf O O Hf Hf O O Hf O O Hf Hf Hf O O O O O Hf Hf Hf O O O O O O Hf O O O Hf Hf O O Hf Hf O O Li O O Li Ca Li Li O O Li Li O Ca", "tags": "1000110101101101010001000110101111010011010010111001100011011011001000101211222212112122121222211111122121122121211221122221211112122112111222121111111111111", "positions_angstrom": [[0.72, 0.228, 10.414], [0.661, 9.747, 8.306], [6.392, 0.08, 6.041], [7.056, 6.276, 7.931], [1.684, 8.317, 13.417], [6.636, 4.296, 9.714], [3.548, 4.322, 8.553], [4.252, 8.499, 12.84], [1.014, 5.761, 5.683], [2.077, 7.937, 9.138], [8.749, 0.744, 16.467], [2.032, 4.522, 5.982], [5.887, 0.74, 14.481], [7.015, 9.223, 10.0], [0.21, 8.219, 6.188], [7.146, 0.152, 10.741], [8.786, 9.761, 7.031], [3.838, 5.389, 9.725], [6.623, 9.384, 8.455], [3.448, 2.837, 9.2], [7.683, 5.137, 8.862], [5.519, 7.591, 12.306], [4.848, 4.446, 7.584], [6.923, 8.059, 6.106], [3.56, 4.6, 5.33], [1.018, 6.755, 9.385], [5.921, 3.362, 15.216], [0.083, 6.417, 8.094], [1.785, 9.7, 9.561], [8.781, 2.547, 8.055], [8.457, 8.522, 9.969], [1.331, 1.141, 12.888], [9.507, 9.988, 15.899], [5.035, 6.045, 11.99], [0.452, 0.403, 5.928], [8.634, 2.008, 9.562], [10.4, 6.648, 6.484], [6.131, 1.59, 6.608], [1.211, 5.238, 10.062], [0.149, 7.4, 10.623], [1.228, 3.154, 5.533], [0.459, 1.287, 11.548], [7.602, 1.926, 7.168], [0.953, 1.858, 6.494], [2.798, 4.308, 11.887], [5.069, 4.354, 5.977], [8.532, 5.86, 10.128], [6.063, 8.269, 10.934], [7.099, 2.493, 11.749], [2.431, 1.623, 7.104], [10.278, 2.245, 7.548], [2.741, 8.345, 12.197], [8.078, 1.485, 10.969], [3.51, 1.493, 8.296], [5.62, 2.829, 5.657], [5.017, 1.381, 7.762], [9.06, 7.263, 10.722], [5.074, 1.965, 15.149], [8.871, 6.285, 5.998], [3.616, 5.591, 11.304], [8.387, 9.151, 15.055], [7.275, 6.494, 6.339], [8.904, 7.37, 12.33], [1.198, 4.292, 11.402], [2.263, 4.556, 7.594], [8.531, 4.134, 7.923], [0.7, 2.825, 11.01], [10.399, 9.663, 6.86], [6.222, 5.468, 5.584], [3.064, 0.186, 9.105], [2.556, 9.387, 11.071], [7.186, 9.444, 6.92], [0.482, 1.227, 18.999], [3.783, 10.113, 22.56], [0.106, 6.543, 18.858], [1.435, 8.466, 15.361], [9.019, 2.466, 20.558], [7.279, 7.673, 22.514], [7.285, 10.115, 22.563], [5.53, 3.714, 22.142], [5.46, 2.574, 18.485], [7.282, 1.055, 21.037], [2.083, 1.5, 16.83], [6.968, 1.231, 18.851], [3.78, 2.42, 22.51], [3.374, 10.436, 17.345], [3.785, 6.3, 21.036], [9.032, 10.436, 20.749], [0.264, 4.9, 12.619], [3.779, 4.863, 22.568], [10.406, 6.794, 14.675], [2.025, 2.46, 20.557], [0.285, 4.86, 22.572], [9.027, 7.714, 20.557], [5.534, 10.437, 20.745], [9.041, 4.069, 16.328], [10.107, 8.859, 16.963], [3.619, 2.106, 14.514], [1.867, 2.632, 18.484], [7.496, 6.382, 19.006], [0.361, 10.304, 15.079], [5.534, 8.965, 22.135], [5.528, 2.463, 20.554], [1.726, 1.529, 14.765], [7.28, 4.865, 22.572], [9.106, 4.949, 18.173], [7.138, 3.859, 17.951], [0.275, 2.418, 22.513], [9.029, 3.715, 22.147], [5.702, 7.478, 18.292], [5.534, 5.184, 20.752], [3.77, 1.171, 18.954], [7.282, 6.303, 21.042], [2.944, 9.849, 15.38], [4.842, 9.042, 17.413], [2.036, 8.962, 22.135], [0.286, 6.297, 21.04], [8.94, 7.901, 18.363], [5.758, 6.13, 16.769], [2.041, 7.709, 20.55], [7.274, 2.422, 22.515], [3.789, 7.671, 22.508], [9.033, 5.188, 20.76], [2.003, 7.317, 18.386], [3.782, 1.051, 21.035], [10.144, 4.786, 14.588], [6.492, 7.576, 13.569], [7.283, 8.815, 18.139], [0.264, 3.861, 18.365], [0.29, 7.668, 22.507], [3.831, 6.6, 18.834], [2.033, 5.182, 20.75], [9.033, 8.966, 22.14], [8.686, 6.482, 16.899], [9.346, 1.177, 11.95], [0.283, 10.109, 22.566], [7.036, 4.753, 16.037], [8.361, 7.363, 14.17], [3.735, 3.68, 18.187], [2.03, 10.434, 20.746], [0.281, 1.05, 21.04], [2.031, 3.714, 22.142], [2.031, 9.188, 18.025], [5.534, 7.712, 20.55], [3.98, 5.303, 17.268], [2.633, 6.818, 11.674], [8.104, 5.315, 14.329], [5.747, 2.841, 10.229], [6.682, 10.357, 16.644], [4.441, 9.983, 14.069], [7.305, 4.368, 11.412], [5.008, 1.46, 16.738], [2.124, 6.93, 16.463], [7.103, 1.485, 13.333], [0.493, 6.912, 12.601], [0.82, 3.26, 14.928], [9.045, 1.929, 18.238]]}, "run_times": ["melt and quench of 2 cells with the learned potential PET-MAD, 64 runs (157 atoms): 1,968 to 5,883 s each on 4 vCPUs (AMD EPYC, Intel Xeon).", "r²SCAN relaxation, 127 runs (157 atoms): 94 to 970 s each on 16 vCPUs (AMD EPYC, Intel Xeon).", "HSE06 single point, 4 runs (157 atoms): 369 to 795 s each on 16 vCPUs (AMD EPYC, Intel Xeon)."]}